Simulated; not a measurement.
{"formula": "Ag3Au2In2", "space_group": "C2/m", "property": "relaxed structure and formation energy", "method": {"name": "r²SCAN", "program": "dft", "known_error": "On alloys and other crystals with few anions or none in our tests, it missed measured formation enthalpies by 0.05 eV per atom and volumes by 1.5% on average. Its competing phases and elements may have used any of our builds. Put on one zero, their energies agreed within 0.13 meV per atom in nine of ten, but about one magnetic run in fifty ended in another state."}, "notes": ["A learned potential took the relaxation's first steps, and DFT finished it. No distortion of lower symmetry was looked for, except any that an order of spins or orbitals brings, so the crystal may be unstable against one.", "The values with spin–orbit coupling rest on a further run, with no atom moved. All the others leave it out.", "The hull is built from a list of measured and predicted phases of these elements, in the same method. Most of those were relaxed by a learned potential and then loosely by DFT, which in a few left the potential's cell as it was.", "In our tests the cohesive energies of 22 transition metals missed by 0.4 eV per atom on average, and a compound carries its elements' errors in proportion.", "The states at the Fermi level are averaged over about 0.1 eV.", "A label such as Ag1 counts that element's sites, in the structure's order.", "The formation energy is relative to fcc Ag, fcc Au and tetragonal In.", "Our list of phases has no other structure of this formula, so none was compared."], "values": {"formation_energy_eV_per_atom": -0.096, "energy_above_hull_meV_per_atom": 72, "cohesive_energy_eV_per_atom": 2.99, "band_gap_eV": 0.0, "states_at_fermi_level_per_eV_per_atom": 0.27, "unenhanced_sommerfeld_coefficient_mJ_per_K2_per_mol_of_atoms": 0.64, "density_g_per_cm3": 11.96, "volume_Å3_per_atom": 18.78, "magnetic_order": "none", "formation_energy_with_spin_orbit_eV_per_atom": -0.097, "band_gap_with_spin_orbit_eV": 0.0, "states_at_fermi_level_with_spin_orbit_per_eV_per_atom": 0.28, "dimensions_of_bonding": 3, "is_polar": false, "nearest_neighbours_Å": {"Ag–Ag": 2.86, "Ag–In": 2.91, "Au–In": 2.93}, "neighbours": {"Ag1": "6 Ag (4 at 2.91 and 2 at 3.03 Å), 2 In at 2.92 Å and 4 Au at 2.98 Å [cuboctahedron]", "Ag2": "5 Ag (2 at 2.86, 2 at 2.91 and 1 at 3.03 Å), 3 In (2 at 2.91 and 1 at 3.36 Å) and 4 Au (2 at 2.94, 1 at 2.96 and 1 at 3.12 Å) [cuboctahedron]", "Au": "5 In (1 at 2.93, 2 at 2.94 and 2 at 3.00 Å), 6 Ag at 2.94 to 3.12 Å and 1 Au at 3.18 Å [cuboctahedron]", "In": "4 Ag (2 at 2.91, 1 at 2.92 and 1 at 3.36 Å), 5 Au (1 at 2.93, 2 at 2.94 and 2 at 3.00 Å) and 3 In (1 at 3.01 and 2 at 3.16 Å) [cuboctahedron]"}, "lowest_mixture_of_other_formulas": [{"formula": "Ag3Au", "space_group": "Pm-3m", "share_of_atoms": 0.571, "formation_energy_eV_per_atom": -0.059, "structure_is_from": "the Materials Project"}, {"formula": "AuIn2", "space_group": "Fm-3m", "share_of_atoms": 0.429, "formation_energy_eV_per_atom": -0.312, "structure_is_from": "the Materials Project"}], "energy_above_that_mixture_meV_per_atom": 72}, "structure": {"cell": {"a": 9.595, "b": 4.024, "c": 6.859, "beta": 96.82}, "sites": [["Ag", "2a", 0, 0, 0], ["Ag", "4i", 0.2907, 0, 0.8703], ["Au", "4i", 0.4164, 0, 0.2854], ["In", "4i", 0.1337, 0, 0.4057]], "relaxed_in": "r²SCAN", "before_relaxation": {"source": "a calculated one from the Alexandria database", "space_group": "C2/m", "cell": {"a": 9.684, "b": 4.151, "c": 6.784, "beta": 96.6}, "sites": [["Ag", "2a", 0, 0, 0], ["Ag", "4i", 0.2889, 0, 0.867], ["Au", "4i", 0.4201, 0, 0.2844], ["In", "4i", 0.136, 0, 0.4088]]}}, "notes_on_the_results": {"notes": ["No lower state came from starting with parallel spins."]}, "run_times": {"relaxation_and_ground_state": ["The learned potential PET-MAD, first guess at the structure, which DFT may not use (7 atoms): 10 s on 4 vCPUs (Intel Xeon).", "r²SCAN single point, 4 runs (7 atoms): from 10 s (240 k-points, light settings) to 23 s (240 k-points, spin-polarised, light settings) on 4 vCPUs (AMD EPYC), summing to 61 s.", "r²SCAN single point (7 atoms, 768 k-points): 11 s on 16 vCPUs (AMD EPYC).", "r²SCAN relaxation, 2 runs (7 atoms): 21 s (300 k-points, 12 steps) and 26 s (768 k-points, 7 steps) on 16 vCPUs (AMD EPYC).", "r²SCAN single point with band energies (7 atoms, 360 k-points, bands at 465 k-points): 13 s on 16 vCPUs (AMD EPYC).", "r²SCAN single point with density of states (7 atoms, 162 k-points, 1,296-point k-mesh for the density of states): 10 s on 16 vCPUs (AMD EPYC).", "r²SCAN+SOC single point with density of states (7 atoms, 162 k-points, 1,296-point k-mesh for the density of states): 40 s on 16 vCPUs (AMD EPYC).", "Together these used 37 vCPU-minutes."]}}